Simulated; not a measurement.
{"material": "amorphous SiO₂/largely crystalline HfO₂ with an oxide layer of 50% Nb and 50% P", "family": "dipole layers between amorphous silica and largely crystalline hafnia", "design": {"dopant": "P", "codopant": "Nb", "share": 50}, "added_cations_1e14_per_cm2": {"Nb": 3.63, "P": 3.63}, "method": "Learned potentials made this structure. NEP89 quenched the two films, and PET-MAD relaxed them, and then, with every mass set to 25 u, melted the middle of the stack at 5000 K, held it at 3200 K for 4.5 ps, cooled it to 1400 K in 9 ps and then to 100 K, and relaxed it. r²SCAN at 500 eV (PAW, Γ point, dipole correction) then relaxed it for up to 12 steps, towards 0.12 eV/Å. Atoms tagged 0 stayed where the potentials put them, and those tagged 2 moved as one body. The undoped stacks' and crystalline oxides' values were calculated beforehand in the DFT code, with the same PAW files. A threshold shift is the vacuum step of a blank, which is the same stack with a layer of HfO₂, less this stack's. In trials with P alone, no chain of bonds joined the silica to the hafnia in 3 of 16 cells. The shift of such a cell is that of two separate faces with the oxide between them, and not of a bonded gate stack.", "check_against_measurements": "This method missed its check: for six elements, differences between mean shifts were 0.32 V off, where 0.25 was allowed and predicting no change gives 0.44. That supports a large change's direction, and not its size. The other quantities are unchecked. No measured shift was compared for Nb. No measured shift was compared for P.", "limits": "There is no silicon channel, gate metal or fixed charge, and the layer was put at the interface by hand. The potentials have no explicit long-range electrostatics. PET-MAD's energies favour large dipoles more than r²SCAN's do, so it probably exaggerates differences between layers. The slab's free faces can set its gap. The melt's height is fixed by an assumed volume for each oxide, which the added thickness mostly repeats.", "note": "This is one small glass. Its step scatters from glass to glass by 0.6 to 1.2 V, depending on the layer, so only the mean of many is a prediction. A state's shares are as the DFT code divides it among the atoms, and another division would give other shares.", "zero_of_the_shifts": "The blank only adds HfO₂ to HfO₂, which should shift nothing, yet its vacuum step lies 0.26 ± 0.05 V from that of the stack with no layer, for an unknown cause. So the zero of these shifts is unsure by about that much, and those from the blank were mostly more negative than the measured ones.", "threshold_shift_of_all_cells_V": {"mean": -0.368, "standard_error": 0.099, "cells": 125, "mean_from_the_stack_with_no_layer": -0.098}, "r2SCAN": {"vacuum_step_hafnia_less_silica_eV": -1.458, "slab_gap_eV": 3.405, "highest_filled_state_shares": {"O": 0.95, "Si": 0.02, "Hf": 0.01, "P": 0.01, "Nb": 0.02}, "lowest_empty_state_shares": {"O": 0.34, "Si": 0.01, "Hf": 0.04, "P": 0.01, "Nb": 0.6}, "threshold_shift_V": -0.383, "largest_force_left_eV_per_angstrom": 0.089, "dopants": {"Nb": {"effective_coordination_number": 4.94, "oxygen_bond_angstrom": 1.944, "share_of_its_oxygens_on_Si": 0.14, "share_of_its_oxygens_on_Hf": 0.62}, "P": {"effective_coordination_number": 3.93, "oxygen_bond_angstrom": 1.537, "share_of_its_oxygens_on_Si": 0.2, "share_of_its_oxygens_on_Hf": 0.47}}, "Si_O_Si_bridges": 45, "oxygens_on_one_Si": 6, "O_O_bonds": 0}, "structure_from_the_learned_potentials": {"cell_angstrom": [10.5, 10.5, 30.0], "elements": "O Si O Si O O Si Si O Si O Si O O O O Si O O O O Si Si O O O Si O O O O O Si O O O O Si O O O O Si O O Si Si Si O O O Si O O Si O O O O O O Si Si O O O O O Si Si Si Si O Hf O O Hf O O O Hf Hf O O O Hf O Hf O Hf O O Hf O O O O Hf O O O O O Hf Hf O O Hf Hf O O Hf Hf O Hf O O Hf O O O O O O O O Hf O Hf O Hf O O O O O O Hf O O O Hf Hf Hf P Nb O O O O O O P O O O O P O O O O O P O O O Nb Nb O Nb O", "tags": "0011100001111100010101111001100101010111011010111111001101100000000000111122222221121211112122221211111121212222222221211112222111221212111121111111111111111111111111111111", "positions_angstrom": [[10.264, 2.8, 5.314], [2.263, 7.018, 6.858], [3.717, 6.665, 10.799], [9.781, 0.887, 13.741], [4.901, 8.958, 10.43], [3.798, 2.827, 8.103], [10.419, 5.594, 7.354], [8.931, 3.667, 5.822], [3.517, 6.931, 5.855], [4.719, 7.722, 11.468], [4.569, 1.064, 9.971], [4.504, 2.663, 9.606], [7.57, 4.591, 11.438], [6.989, 10.459, 10.537], [2.628, 7.058, 8.438], [5.298, 7.05, 7.679], [6.586, 6.3, 8.271], [0.723, 0.464, 13.156], [7.691, 7.498, 8.336], [8.59, 6.79, 10.593], [1.378, 5.684, 6.675], [1.673, 0.897, 11.913], [7.178, 0.616, 12.021], [8.776, 2.76, 9.757], [1.283, 10.324, 10.805], [4.754, 1.205, 6.162], [3.985, 2.627, 6.499], [6.08, 3.138, 9.631], [3.212, 0.696, 12.421], [5.816, 10.239, 8.132], [1.142, 0.468, 5.944], [3.848, 8.213, 12.792], [9.658, 3.0, 8.384], [5.864, 0.134, 12.865], [2.437, 2.69, 5.95], [3.643, 3.458, 10.748], [10.167, 6.987, 8.13], [7.178, 6.096, 11.017], [1.419, 2.35, 11.21], [8.572, 0.32, 12.781], [7.506, 3.908, 5.036], [1.313, 7.827, 10.361], [5.564, 10.289, 9.748], [3.308, 9.922, 7.254], [8.897, 4.413, 15.152], [5.055, 7.336, 6.092], [0.726, 9.25, 9.783], [9.049, 7.56, 9.216], [6.241, 5.821, 9.731], [7.138, 2.202, 11.829], [9.614, 8.988, 9.704], [2.092, 3.866, 11.233], [1.452, 8.335, 6.35], [1.031, 9.946, 8.35], [2.329, 6.621, 9.96], [1.475, 4.462, 12.607], [5.306, 8.948, 5.868], [1.781, 5.104, 10.173], [6.163, 7.044, 11.911], [5.923, 6.235, 5.226], [10.247, 4.506, 8.536], [1.723, 9.815, 6.929], [6.281, 4.722, 5.797], [6.855, 5.044, 7.287], [4.933, 3.802, 5.869], [8.547, 2.899, 7.205], [9.44, 5.187, 6.132], [0.447, 2.175, 7.799], [0.943, 2.064, 6.229], [4.836, 10.209, 6.826], [4.425, 0.557, 13.463], [7.409, 3.193, 10.593], [5.586, 2.727, 19.225], [0.838, 9.264, 19.564], [0.671, 6.466, 24.9], [0.666, 8.907, 24.962], [9.42, 2.519, 24.539], [2.417, 6.515, 22.942], [4.166, 6.464, 24.899], [2.418, 1.267, 22.958], [2.417, 7.761, 24.531], [0.656, 7.249, 16.009], [3.607, 10.218, 17.302], [9.417, 9.24, 23.149], [2.214, 0.259, 19.316], [5.92, 2.519, 24.54], [4.016, 2.83, 21.061], [5.612, 1.367, 20.73], [7.97, 9.444, 17.534], [2.264, 6.512, 20.877], [5.914, 6.519, 22.941], [9.275, 6.412, 16.618], [0.67, 5.102, 23.424], [2.418, 3.985, 23.142], [7.668, 8.907, 24.964], [0.668, 3.664, 24.958], [5.804, 0.055, 19.151], [9.418, 7.763, 24.532], [7.765, 5.283, 21.318], [2.698, 8.182, 19.707], [2.538, 5.055, 19.61], [5.727, 8.331, 20.16], [0.859, 0.838, 16.938], [9.53, 6.179, 20.667], [4.168, 10.354, 23.44], [0.644, 10.471, 21.298], [9.42, 6.515, 22.945], [1.291, 4.542, 18.109], [7.669, 10.355, 23.442], [5.919, 3.99, 23.145], [7.669, 1.222, 24.917], [2.418, 2.517, 24.54], [0.668, 10.354, 23.44], [9.422, 3.985, 23.14], [7.671, 5.101, 23.421], [0.671, 1.22, 24.916], [4.166, 8.906, 24.96], [9.589, 1.356, 20.863], [4.169, 1.22, 24.915], [3.994, 4.636, 17.636], [4.273, 5.658, 21.237], [1.781, 6.303, 17.143], [7.583, 0.286, 21.168], [5.919, 9.244, 23.152], [7.672, 3.664, 24.954], [5.918, 1.271, 22.958], [5.917, 7.762, 24.531], [0.445, 7.714, 20.706], [7.48, 9.436, 19.544], [0.211, 8.871, 17.49], [4.168, 5.101, 23.423], [2.417, 9.24, 23.149], [2.574, 2.68, 18.819], [9.419, 1.266, 22.959], [8.399, 2.579, 19.61], [7.666, 6.467, 24.895], [2.397, 2.917, 14.235], [2.377, 1.657, 20.844], [0.715, 5.314, 21.432], [9.538, 10.417, 19.302], [4.167, 3.662, 24.956], [4.93, 5.972, 16.505], [4.302, 9.048, 18.813], [6.212, 6.514, 20.81], [8.926, 2.877, 18.193], [9.475, 10.386, 17.014], [4.461, 7.336, 15.008], [10.421, 2.986, 18.282], [3.596, 2.322, 16.329], [4.788, 7.571, 17.665], [9.492, 0.014, 15.138], [4.372, 4.37, 15.047], [8.381, 5.206, 16.307], [8.601, 1.677, 17.272], [6.908, 5.655, 16.233], [1.05, 3.902, 16.129], [10.291, 5.505, 19.001], [3.73, 3.006, 14.947], [9.947, 2.48, 13.936], [4.691, 2.0, 14.187], [8.118, 7.641, 20.205], [0.472, 5.952, 14.524], [2.14, 8.247, 14.782], [3.588, 8.372, 14.33], [5.857, 5.411, 19.231], [0.608, 2.543, 20.952], [8.264, 4.184, 17.613], [0.567, 4.067, 14.368], [2.538, 1.216, 17.508], [4.044, 9.864, 14.557], [4.435, 4.18, 19.437], [4.085, 0.211, 21.261]]}, "structure_after_r2SCAN": {"cell_angstrom": [10.5, 10.5, 30.0], "elements": "O Si O Si O O Si Si O Si O Si O O O O Si O O O O Si Si O O O Si O O O O O Si O O O O Si O O O O Si O O Si Si Si O O O Si O O Si O O O O O O Si Si O O O O O Si Si Si Si O Hf O O Hf O O O Hf Hf O O O Hf O Hf O Hf O O Hf O O O O Hf O O O O O Hf Hf O O Hf Hf O O Hf Hf O Hf O O Hf O O O O O O O O Hf O Hf O Hf O O O O O O Hf O O O Hf Hf Hf P Nb O O O O O O P O O O O P O O O O O P O O O Nb Nb O Nb O", "tags": "0011100001111100010101111001100101010111011010111111001101100000000000111122222221121211112122221211111121212222222221211112222111221212111121111111111111111111111111111111", "positions_angstrom": [[10.264, 2.8, 5.314], [2.263, 7.018, 6.858], [3.75, 6.726, 10.799], [10.034, 0.989, 13.684], [5.029, 8.989, 10.409], [3.798, 2.827, 8.103], [10.419, 5.594, 7.354], [8.931, 3.667, 5.822], [3.517, 6.931, 5.855], [4.788, 7.766, 11.438], [4.689, 1.107, 9.976], [4.588, 2.691, 9.57], [7.605, 4.612, 11.424], [7.137, 10.503, 10.477], [2.628, 7.058, 8.438], [5.298, 7.05, 7.679], [6.586, 6.3, 8.271], [0.949, 0.498, 13.094], [7.691, 7.498, 8.336], [8.608, 6.813, 10.587], [1.378, 5.684, 6.675], [1.87, 0.916, 11.833], [7.372, 0.648, 11.969], [8.819, 2.757, 9.768], [1.441, 10.32, 10.757], [4.754, 1.205, 6.162], [3.985, 2.627, 6.499], [6.159, 3.172, 9.574], [3.419, 0.752, 12.325], [5.816, 10.239, 8.132], [1.142, 0.468, 5.944], [3.945, 8.349, 12.732], [9.658, 3.0, 8.384], [6.074, 0.114, 12.804], [2.437, 2.69, 5.95], [3.775, 3.52, 10.715], [10.167, 6.987, 8.13], [7.204, 6.114, 11.016], [1.574, 2.363, 11.142], [8.786, 0.442, 12.74], [7.506, 3.908, 5.036], [1.321, 7.817, 10.371], [5.674, 10.329, 9.745], [3.308, 9.922, 7.254], [9.32, 4.54, 15.102], [5.055, 7.336, 6.092], [0.767, 9.252, 9.791], [9.061, 7.581, 9.209], [6.252, 5.84, 9.739], [7.2, 2.226, 11.805], [9.648, 8.997, 9.72], [2.215, 3.887, 11.166], [1.452, 8.335, 6.35], [1.031, 9.946, 8.35], [2.363, 6.637, 9.962], [1.614, 4.515, 12.524], [5.306, 8.948, 5.868], [1.86, 5.102, 10.103], [6.2, 7.058, 11.917], [5.923, 6.235, 5.226], [10.247, 4.506, 8.536], [1.723, 9.815, 6.929], [6.281, 4.722, 5.797], [6.855, 5.044, 7.287], [4.933, 3.802, 5.869], [8.547, 2.899, 7.205], [9.44, 5.187, 6.132], [0.447, 2.175, 7.799], [0.943, 2.064, 6.229], [4.836, 10.209, 6.826], [4.653, 0.654, 13.346], [7.454, 3.22, 10.576], [6.175, 2.891, 19.06], [1.462, 9.465, 19.452], [1.328, 6.727, 24.808], [1.323, 9.168, 24.869], [10.078, 2.781, 24.446], [3.074, 6.776, 22.849], [4.824, 6.726, 24.806], [3.075, 1.528, 22.865], [3.074, 8.022, 24.438], [1.048, 7.34, 15.99], [4.224, 10.415, 17.186], [10.074, 9.501, 23.056], [2.892, 0.417, 19.238], [6.577, 2.78, 24.447], [4.648, 3.058, 20.934], [6.266, 1.584, 20.616], [8.519, 9.586, 17.511], [2.915, 6.714, 20.763], [6.572, 6.78, 22.848], [9.643, 6.563, 16.576], [1.327, 5.363, 23.331], [3.075, 4.246, 23.05], [8.326, 9.169, 24.871], [1.326, 3.925, 24.865], [6.422, 0.236, 19.087], [10.075, 8.024, 24.439], [8.416, 5.491, 21.233], [3.322, 8.354, 19.553], [3.162, 5.25, 19.496], [6.338, 8.485, 20.003], [1.387, 0.938, 16.93], [10.174, 6.399, 20.568], [4.825, 10.615, 23.347], [1.294, 10.698, 21.195], [10.078, 6.776, 22.852], [1.877, 4.68, 18.02], [8.326, 10.616, 23.349], [6.577, 4.251, 23.052], [8.326, 1.483, 24.824], [3.076, 2.778, 24.447], [1.325, 10.615, 23.348], [10.079, 4.246, 23.048], [8.329, 5.363, 23.328], [1.329, 1.481, 24.824], [4.823, 9.167, 24.867], [10.237, 1.573, 20.773], [4.826, 1.481, 24.822], [4.567, 4.777, 17.515], [4.906, 5.869, 21.151], [2.323, 6.405, 16.983], [8.226, 0.496, 21.101], [6.576, 9.505, 23.06], [8.329, 3.926, 24.862], [6.576, 1.532, 22.865], [6.574, 8.023, 24.438], [1.086, 7.937, 20.599], [8.088, 9.625, 19.505], [0.726, 8.985, 17.447], [4.825, 5.362, 23.33], [3.074, 9.501, 23.056], [3.14, 2.83, 18.712], [10.076, 1.527, 22.866], [8.942, 2.758, 19.569], [8.324, 6.728, 24.802], [2.716, 3.068, 14.097], [3.016, 1.853, 20.743], [1.362, 5.547, 21.333], [10.153, 10.62, 19.221], [4.825, 3.924, 24.863], [5.344, 6.115, 16.306], [4.927, 9.194, 18.652], [6.851, 6.702, 20.718], [9.455, 3.044, 18.142], [10.006, 10.539, 16.972], [4.72, 7.513, 14.905], [10.947, 3.172, 18.254], [4.003, 2.501, 16.154], [5.342, 7.689, 17.512], [9.856, 0.131, 15.108], [4.719, 4.524, 14.838], [8.797, 5.333, 16.259], [9.142, 1.845, 17.227], [7.316, 5.724, 16.123], [1.487, 4.012, 16.076], [10.914, 5.722, 18.893], [4.072, 3.161, 14.756], [10.236, 2.565, 13.896], [4.985, 2.129, 13.973], [8.732, 7.839, 20.158], [0.872, 6.055, 14.502], [2.379, 8.426, 14.77], [3.804, 8.533, 14.271], [6.488, 5.571, 19.16], [1.254, 2.755, 20.854], [8.758, 4.336, 17.57], [0.876, 4.171, 14.344], [3.096, 1.362, 17.414], [4.256, 10.019, 14.488], [5.06, 4.363, 19.325], [4.74, 0.458, 21.197]]}, "run_times": ["melt and quench of 2 cells with the learned potential PET-MAD, 64 runs (172 atoms): 2,159 to 6,848 s each on 4 vCPUs (AMD EPYC, Intel Xeon).", "r²SCAN relaxation, 127 runs (172 atoms): 137 to 785 s each on 16 vCPUs (AMD EPYC, Intel Xeon).", "HSE06 single point, 4 runs (172 atoms): 536 to 922 s each on 16 vCPUs (AMD EPYC, Intel Xeon)."]}